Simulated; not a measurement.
{"subject": "a clean grain boundary", "material": "Ta (bcc)", "boundary": "Σ61 (11 1 0)[001] symmetric tilt boundary", "method": "Plane-wave PAW DFT in our DFT code, at 0 K, without vibrations or spin–orbit coupling. The cell is a periodic bicrystal of 102 atoms, with two equivalent boundaries about 15 Å apart. r²SCAN relaxed its atoms (to 0.01 eV/Å, from a shaken start in place of the program's test for saddles) and its third vector, with the other two held at r²SCAN's bulk lattice. The boundary's energy is the bicrystal's excess over the perfect crystal, on the same k-points in the plane. The work of separation is the energy to part one boundary into two faces in the same repeat, so it has no plastic work and no larger reconstruction. The faces are as the cut leaves them, and may keep part of the boundary. r²SCAN relaxed the faces on a coarser mesh, and their energy is on the bicrystal's. The values in PBEsol and RPBE are single points on r²SCAN's structures, scaled evenly to each method's own bulk volume. The bicrystal's mesh has 56 k-points, a Gaussian smearing of 0.15 eV is extrapolated to none, and the smooth cutoff's middle is 450 eV in r²SCAN, 450 eV in PBEsol and 450 eV in RPBE. The search for lower electronic states was on for these energies.", "search": "Potentials only proposed the structures. 10,258 trials, many with annealing, varied the grains' slide and the boundary's number of atoms, in repeats of up to 2 coincidence cells. Most ran on the learned potential NEP89, and the learned potential PET-MAD ranked the best. The first two searches, which were independent, ended on the same energy. r²SCAN relaxed 6 candidates, and this is the lowest that ended soundly, or the simplest within 0.003 J/m² plus 0.7% of it. The cut is the weakest that the potential found among 76 flat and wavy ones, with the two weakest compared in r²SCAN.", "lab_check": "This sort missed its lab check, of clean boundaries in metals. The median of three of our higher-energy boundaries stood for a polycrystal. The energies were measured hot, and ours are at 0 K. Works of separation are unchecked.", "our_tests": "These are of samples from all our crystals. Of 62 boundaries searched again, about three times as long and from other seeds, 4 fell by 3 to 5% in energy and no other by over 1%. In 30, grains 1.7 times as thick changed the energy by 1.3% on average (at most 6.5%), and the excess volume by 0.03 Å (10% of its mean). Relaxing 13 again, with no symmetry and the program's own tolerances and test for saddles, left 12 within 0.5%, while one grain of the other transformed. On six, VASP's r²SCAN was within 3% of our DFT code's in the work of separation, and in the energy within 4%, or 0.003 J/m² for a twin of 0.02.", "geometry": {"relation": "The upper grain is the lower one turned by 180° about the boundary's normal.", "disorientation_deg": 10.4, "lower_grain's_directions": {"x": "[001]", "y": "[1 -11 0]"}, "r²SCAN_lattice_constants_A": [3.305, 3.305, 3.305], "in_series": ["symmetric tilt about [001], at 10.4° (the tilt angle, which is 0° on (100))"]}, "boundary_energy_J_m2": {"r²SCAN": 0.934, "PBEsol": 0.948, "RPBE": 0.867}, "work_of_separation_J_m2": {"r²SCAN": 4.56, "PBEsol": 4.73, "RPBE": 3.93}, "agreement": "The methods agree on the sign of the boundary's energy, and span 9% of r²SCAN's value. The methods agree on the sign of the work of separation, and span 18% of r²SCAN's value.", "r²SCAN_plain_faces": {"about": "r²SCAN relaxed the perfect crystal's slab, 14 Å thick or more and in its smallest repeat, at the flat cut on this plane that the potential found weakest. Where the grains' planes differ, it's the mean of their two slabs. The work to those faces is the work of that cleaving less the boundary's energy.", "work_of_cleaving_the_perfect_crystal_J_m2": 5.49, "work_of_separation_to_those_faces_J_m2": 4.55}, "r²SCAN_form": {"about": "A bond joins atoms within 3.99 Å. An atom is disturbed if its nearest shells, of twelve or more atoms, lie, as a root mean square, over a tenth of the shortest bond from their places in either grain. A hole's radius is the distance from its middle to the nearest nucleus. Counts are for one boundary.", "excess_volume_A3_per_A2": 0.11, "repeat_in_coincidence_cells": 1, "repeat's_area_A2": 60.3, "the_boundary's_plane_is": "a mirror", "disturbed_atoms_per_nm2": 9.9, "net_bonds_missing_per_nm2": 5.0, "bonds_cut_in_separation_per_nm2": 51.4, "shortest_distances_A": {"bicrystal": {"Ta–Ta": 2.64}, "bulk": {"Ta–Ta": 2.86}}, "roomiest_hole's_radius_A": {"bicrystal": 2.45, "bulk": 1.85}}, "r²SCAN_sites": {"about": "The 12 most disturbed of the boundary's unlike sites, and then the bulk's.", "columns": ["element", "height_over_the_boundary_A", "in_each_repeat", "bonds", "shortest_bond_A", "mean_bond_A", "voronoi_volume_A3", "bader_charge_e"], "rows": [["Ta", 1.32, 2, 12, 2.64, 3.0, 18.5, -0.2], ["Ta", 0.0, 1, 15, 2.96, 3.24, 21.7, 0.18], ["Ta", 2.37, 2, 13, 2.71, 3.06, 18.7, -0.06], ["Ta", 0.0, 1, 13, 2.81, 2.97, 17.3, -0.01], ["Ta", 1.69, 2, 14, 2.85, 3.1, 19.0, 0.04], ["Ta", 0.0, 1, 14, 2.85, 3.08, 18.3, -0.01], ["Ta", 0.0, 1, 14, 2.84, 3.03, 17.8, 0.01], ["Ta", 0.0, 1, 14, 2.85, 3.05, 18.1, 0.01], ["Ta", 3.76, 2, 14, 2.74, 3.08, 18.2, 0.01], ["Ta", 3.03, 2, 14, 2.82, 3.04, 17.7, 0.03], ["Ta", 1.66, 2, 14, 2.82, 3.06, 18.2, 0.01], ["Ta", 1.65, 2, 14, 2.82, 3.05, 17.9, 0.0], ["Ta", "bulk", null, 14, 2.86, 3.05, 18.0, 0.0]]}, "r²SCAN_other_forms": [{"repeat_in_coincidence_cells": 2, "boundary_energy_J_m2": 0.994, "excess_volume_A3_per_A2": 0.1}, {"repeat_in_coincidence_cells": 2, "boundary_energy_J_m2": 1.0, "excess_volume_A3_per_A2": 0.09}], "r²SCAN_structure": {"about": "The relaxed bicrystal, in Cartesian Å. One boundary lies at z = 15.37, and the other at about 0.", "cell": [[3.305, 0.0, 0.0], [-1.652, 18.251, 0.0], [0.0, 0.0, 30.735]], "atoms": ["Ta -0.83 13.40 0.00", "Ta -0.83 16.78 0.00", "Ta 0.83 8.42 0.00", "Ta 0.83 1.85 0.00", "Ta 0.83 5.14 0.00", "Ta -0.83 10.32 1.32", "Ta 2.48 6.82 1.62", "Ta 2.48 3.52 1.65", "Ta 2.48 0.23 1.66", "Ta 0.83 15.19 1.69", "Ta 0.83 12.19 2.37", "Ta 0.83 8.67 3.03", "Ta 0.83 5.28 3.26", "Ta 0.83 1.97 3.32", "Ta -0.83 16.98 3.39", "Ta -0.83 13.88 3.76", "Ta -0.83 10.58 4.29", "Ta 2.48 7.12 4.74", "Ta 2.48 3.76 4.94", "Ta 2.48 0.51 5.05", "Ta 0.83 15.61 5.28", "Ta 0.83 12.38 5.66", "Ta 0.83 9.01 6.11", "Ta 0.83 5.57 6.47", "Ta 0.83 2.29 6.68", "Ta -0.83 17.37 6.87", "Ta -0.83 14.17 7.12", "Ta -0.83 10.84 7.49", "Ta 2.48 7.41 7.88", "Ta 2.48 4.09 8.24", "Ta 2.48 0.88 8.50", "Ta 0.83 15.96 8.69", "Ta 0.83 12.68 8.90", "Ta 0.83 9.25 9.26", "Ta 0.83 5.87 9.71", "Ta 0.83 2.64 10.09", "Ta -0.83 17.75 10.32", "Ta -0.83 14.49 10.43", "Ta -0.83 11.13 10.63", "Ta 2.48 7.67 11.08", "Ta 2.48 4.37 11.61", "Ta 2.48 1.28 11.98", "Ta 0.83 16.28 12.05", "Ta 0.83 12.97 12.11", "Ta 0.83 9.58 12.34", "Ta 0.83 6.06 13.00", "Ta 0.83 3.06 13.68", "Ta -0.83 18.02 13.71", "Ta -0.83 14.73 13.72", "Ta -0.83 11.43 13.75", "Ta 2.48 7.94 14.05", "Ta 2.48 4.85 15.37", "Ta 2.48 1.47 15.37", "Ta 0.83 9.83 15.37", "Ta 0.83 16.40 15.37", "Ta 0.83 13.11 15.37", "Ta 2.48 7.94 16.69", "Ta -0.83 11.43 16.98", "Ta -0.83 14.73 17.02", "Ta -0.83 18.02 17.03", "Ta 0.83 3.06 17.06", "Ta 0.83 6.06 17.74", "Ta 0.83 9.58 18.39", "Ta 0.83 12.97 18.62", "Ta 0.83 16.28 18.69", "Ta 2.48 1.28 18.75", "Ta 2.48 4.37 19.13", "Ta 2.48 7.67 19.65", "Ta -0.83 11.13 20.11", "Ta -0.83 14.49 20.30", "Ta -0.83 17.75 20.41", "Ta 0.83 2.64 20.65", "Ta 0.83 5.87 21.03", "Ta 0.83 9.25 21.47", "Ta 0.83 12.68 21.83", "Ta 0.83 15.96 22.05", "Ta 2.48 0.88 22.24", "Ta 2.48 4.09 22.49", "Ta 2.48 7.41 22.85", "Ta -0.83 10.84 23.25", "Ta -0.83 14.17 23.61", "Ta -0.83 17.37 23.86", "Ta 0.83 2.29 24.05", "Ta 0.83 5.57 24.27", "Ta 0.83 9.01 24.63", "Ta 0.83 12.38 25.07", "Ta 0.83 15.61 25.45", "Ta 2.48 0.51 25.69", "Ta 2.48 3.76 25.80", "Ta 2.48 7.12 25.99", "Ta -0.83 10.58 26.45", "Ta -0.83 13.88 26.98", "Ta -0.83 16.98 27.35", "Ta 0.83 1.97 27.41", "Ta 0.83 5.28 27.48", "Ta 0.83 8.67 27.71", "Ta 0.83 12.19 28.37", "Ta 0.83 15.19 29.05", "Ta 2.48 0.23 29.07", "Ta 2.48 3.52 29.09", "Ta 2.48 6.82 29.12", "Ta -0.83 10.32 29.41"]}, "run_times": ["search for the boundary's low forms, on the learned potential NEP89 (in LAMMPS) and the learned potential PET-MAD, 4 runs: 998 to 1,440 s each on 16 vCPUs (AMD EPYC, Intel Xeon).", "r²SCAN relaxation of the bulk, in our DFT code (1 atoms): 16 s on 16 vCPUs (AMD EPYC).", "r²SCAN relaxation of one form of the boundary, with single points of it and of the perfect crystal, in our DFT code, 3 runs (100 to 104 atoms): 1,085 to 2,457 s each on 16 vCPUs (AMD EPYC, Intel Xeon).", "r²SCAN relaxation of one form of the boundary, with single points of it and of the perfect crystal, in our DFT code (206 atoms): 772 s on 32 vCPUs (AMD EPYC).", "r²SCAN relaxation of one form of the boundary, with single points of it and of the perfect crystal, in our DFT code, 2 runs (104 to 198 atoms): 43 s each on one H100.", "r²SCAN single points of the bicrystal and the perfect crystal, in our DFT code, 3 runs (102 to 206 atoms): 130 to 180 s each on one H100.", "search for the weakest cut, on the learned potential PET-MAD (102 atoms): 73 s on 16 vCPUs (AMD EPYC).", "r²SCAN relaxation and single point of the cleaved cell, in our DFT code, 3 runs (47 to 102 atoms): 50 to 149 s each on one H100.", "PBEsol relaxation of the bulk, in our DFT code (1 atoms): 15 s on 16 vCPUs (AMD EPYC).", "PBEsol single points of the bicrystal and the perfect crystal, in our DFT code (102 atoms): 73 s on one H100.", "PBEsol single point of the cleaved cell, in our DFT code (102 atoms): 55 s on one H100.", "RPBE relaxation of the bulk, in our DFT code (1 atoms): 19 s on 16 vCPUs (AMD EPYC).", "RPBE single points of the bicrystal and the perfect crystal, in our DFT code (102 atoms): 69 s on one H100.", "RPBE single point of the cleaved cell, in our DFT code (102 atoms): 69 s on one H100.", "search for the perfect crystal's weakest flat cut, on the learned potential PET-MAD (47 atoms): 18 s on 8 vCPUs (Intel Xeon)."]}